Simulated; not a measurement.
{"reaction": "GaF2Cl → GaF2 + Cl", "what": "Loss of Cl from chlorodifluorogallium as a radical, in the gas", "about": "Each species is calculated as one uncharged molecule in vacuum, in its lowest form found, whatever its form in a real solid, liquid or vapour. Molecules are chosen to fill series, and some have never been made.", "series": ["Loss of Cl from MF2Cl as a radical, in the gas", "Loss of X from GaF2X as a radical, in the gas", "Loss of Cl from GaClZ2 as a radical, in the gas", "Loss of Cl from GaClₙF₃₋ₙ as a radical, in the gas"], "method": {"program": "The DFT code, in Gaussian basis sets, with all electrons and scalar relativity (X2C).", "structures": "Shapes, conformers and spins were searched with the learned potential OrbMol-v2. The lowest few of each spin were then relaxed in PBE0-D3(BJ), which also gave the harmonic vibrations. That used x2c-TZVPPall on C and H, and the energies' basis on other atoms.", "energies": "Single points on those structures, each with a search for lower electronic states, in x2c-TZVPPall (quadruple zeta from K on) with added diffuse functions, and with no counterpoise correction. Open shells are unrestricted, and so is a singlet where that lowers it. Each species has the spin that is lowest in ωB97M-V, which is the main method. ωB97M(2) is a double hybrid.", "CCSD(T)": "On restricted Hartree–Fock orbitals, in x2c-TZVPPall, plus MP2's change on going to x2c-QZVPPall with added diffuse functions. Hf to Hg instead have cc-pwCVTZ-PP and cc-pwCVQZ-PP, with core potentials. The valence is correlated, with any shells just under it, and the rest is frozen. It isn't extrapolated to a complete basis.", "thermal_terms": "An ideal gas at 1 bar, of rigid rotors with PBE0-D3(BJ)'s unscaled harmonic vibrations. The entropy of modes under about 100 cm⁻¹ is damped by Grimme's formula. Only one conformer counts, so entropies and free energies of floppy molecules are rough. All the methods share these terms, and the spin–orbit shift.", "charges_and_bond_orders": "Intrinsic charges and spin populations come from the DFT code's own form of intrinsic atomic orbitals, and bond orders are Wiberg–Mayer indices in similar orbitals.", "spin_orbit_coupling": "Only degenerate radicals' first-order lowering is counted, from their PBE0 orbitals, or for a free atom from the DFT code's built-in PBE atom."}, "check_against_measurements": "This reaction counts as unchecked, as the check had too few cases like it. On 36 measured main-group bond enthalpies (nearly all to H, halogens or alkyls, and none of them to Ga or In), ωB97M-V is off by a mean of 10 kJ/mol (3.1%), and passes the marks that were set beforehand.", "check_of_the_search": "Of 139 random reactions that were searched again, with 2.5 times the effort and other random starts, 0 of 263 species and 2 of 32 saddles came out over 4 kJ/mol lower. The largest fall in a barrier was 41 kJ/mol (13%). The reaction enthalpies moved by a mean of 0.1 kJ/mol (0.04%). That leaves out 1 whose repeat hadn't ended.", "products_less_reactants": {"enthalpy_at_298_K_kJ_per_mol": {"ωB97M-V": 399.3, "PBE0-D3(BJ)": 395.3, "r²SCAN-D4": 396.2, "ωB97M(2)": 399.8, "CCSD(T)": 403.7}, "agreement": "The 5 values agree on its sign. They span 8 kJ/mol, or 2% of ωB97M-V's.", "its_parts_kJ_per_mol": {"ωB97M-V electronic energy": 406.0, "spin–orbit shift": -3.7, "PBE0-D3(BJ) zero-point energy": -5.5, "heating to 298 K": 2.5}, "PBE0-D3(BJ)_entropy_at_298_K_J_per_mol_K": 132, "ωB97M-V_Gibbs_energy_at_1_bar_kJ_per_mol": {"298 K": 360, "500 K": 333, "700 K": 306}, "D3(BJ)_dispersion's_part_of_PBE0's_value_kJ_per_mol": 3.1}, "the_broken_bond_in_PBE0-D3(BJ)": {"ligand": "Cl", "distances_Å": {"Ga–Cl": 2.085}, "bond_order": 1.05, "relaxed_force_constant_N_per_m": 290, "ligand's_intrinsic_charge_e": -0.27, "ligand's_Bader_charge_e": -0.52, "electronic_energy_to_part_the_unrelaxed_fragments_kJ_per_mol": 403, "their_relaxation_afterwards_kJ_per_mol": {"the rest": -2, "the ligand": 0}}, "ceilings_on_the_rate": {"method": "A rough ceiling, as no path was searched: the equilibrium constant, times the rate at which the two products would rejoin if every collision of hard spheres 5 Å across did so, and at most kT/h. A barrier to rejoining, a change of spin or the need to line up makes the real rate lower, perhaps by powers of ten. It's the forward rate alone, in the high-pressure limit, so a small molecule at a reactor's pressure can be far slower, and a surface far faster. The rates aren't checked against measurements, and an error of 10 kJ/mol changes one 8-fold at 300 °C. The methods share their entropies, whose error can be tenfold too, and isn't in the spread.", "200 °C": {"log10_of_the_rate_per_s": {"ωB97M-V": -27.3, "PBE0-D3(BJ)": -26.9, "r²SCAN-D4": -27.0, "ωB97M(2)": -27.4, "CCSD(T)": -27.8}, "spread_across_methods_in_powers_of_ten": 0.9, "in_ωB97M-V": {"set_by": "the products' parting", "ΔH_kJ_per_mol": 399, "log10_of_the_prefactor_of_exp(−ΔH/RT)_per_s": 16.8}}, "300 °C": {"log10_of_the_rate_per_s": {"ωB97M-V": -19.6, "PBE0-D3(BJ)": -19.3, "r²SCAN-D4": -19.4, "ωB97M(2)": -19.7, "CCSD(T)": -20.0}, "spread_across_methods_in_powers_of_ten": 0.8, "in_ωB97M-V": {"set_by": "the products' parting", "ΔH_kJ_per_mol": 399, "log10_of_the_prefactor_of_exp(−ΔH/RT)_per_s": 16.8}}, "400 °C": {"log10_of_the_rate_per_s": {"ωB97M-V": -14.3, "PBE0-D3(BJ)": -14.0, "r²SCAN-D4": -14.0, "ωB97M(2)": -14.3, "CCSD(T)": -14.6}, "spread_across_methods_in_powers_of_ten": 0.7, "in_ωB97M-V": {"set_by": "the products' parting", "ΔH_kJ_per_mol": 399, "log10_of_the_prefactor_of_exp(−ΔH/RT)_per_s": 16.7}}}, "species": [{"species": "GaF2Cl", "name": "chlorodifluorogallium", "formula": "ClF2Ga", "spin": "singlet", "starts_relaxed": {"by the learned potential": 16, "by DFT, until clearly higher": 3}, "in_PBE0-D3(BJ)": {"bonds_to_the_centre": [{"ligand": "F", "count": 2, "distances_Å": {"Ga–F": 1.72}, "bond_order": 0.72, "relaxed_force_constant_N_per_m": 459, "ligand's_intrinsic_charge_e": -0.54}, {"ligand": "Cl", "count": 1, "distances_Å": {"Ga–Cl": 2.085}, "bond_order": 1.05, "relaxed_force_constant_N_per_m": 290, "ligand's_intrinsic_charge_e": -0.27}], "angles_degrees": {"Cl–Ga–F": [122], "F–Ga–F": [116]}, "centre's_charge_e": {"intrinsic": 1.35, "Bader": 1.92}, "dipole_moment_D": 1.07, "highest_filled_level_eV": -10.13, "orbital_gap_eV": 7.81, "zero_point_energy_kJ_per_mol": 14.4, "entropy_at_298_K_J_per_mol_K": 312, "strongest_harmonic_infrared_bands_[cm⁻¹,km/mol]": [[180, 37], [190, 32], [446, 32], [707, 84], [742, 103]], "atoms_Å": "Ga 0.000 0.000 0.000; F 0.463 -1.004 -1.318; F -0.006 1.694 -0.297; Cl -0.526 -0.793 1.855"}}, {"species": "GaF2", "name": "gallium difluoride", "formula": "F2Ga", "spin": "doublet", "⟨S²⟩_in_ωB97M-V": 0.753, "starts_relaxed": {"by the learned potential": 8, "by DFT, until clearly higher": 3}, "in_PBE0-D3(BJ)": {"bonds_to_the_centre": [{"ligand": "F", "count": 2, "distances_Å": {"Ga–F": 1.749}, "bond_order": 0.77, "relaxed_force_constant_N_per_m": 382, "ligand's_intrinsic_charge_e": -0.54}], "angles_degrees": {"F–Ga–F": [117]}, "centre's_charge_e": {"intrinsic": 1.08, "Bader": 1.41}, "centre's_intrinsic_spin_population": 0.78, "dipole_moment_D": 2.44, "highest_filled_level_eV": -7.85, "orbital_gap_eV": 3.43, "zero_point_energy_kJ_per_mol": 8.9, "entropy_at_298_K_J_per_mol_K": 279, "strongest_harmonic_infrared_bands_[cm⁻¹,km/mol]": [[177, 22], [640, 46], [678, 124]], "atoms_Å": "Ga 0.000 0.000 0.000; F 1.318 -1.148 -0.064; F -0.384 0.686 1.563"}}, {"species": "Cl", "name": "chlorine atom", "formula": "Cl", "smiles": "[Cl]", "spin": "doublet", "⟨S²⟩_in_ωB97M-V": 0.752}], "run_times": ["search over shapes, conformers and spins, with the learned potential OrbMol-v2, 2 runs (3 to 4 atoms): 14 to 16 s each on 4 vCPUs (AMD EPYC).", "PBE0-D3(BJ) relaxations and vibrations, in the DFT code, 3 runs (1 to 4 atoms): 5 to 88 s each on 4 vCPUs (AMD EPYC, Intel Xeon).", "single points in four functionals, with PBE0's charges and bond orders, in the DFT code, 3 runs (1 to 4 atoms): 7 to 30 s each on 4 vCPUs (AMD EPYC, Intel Xeon).", "CCSD(T) in a triple-zeta basis, and MP2 in a quadruple-zeta one, in the DFT code (4 atoms): 12 s on 8 vCPUs (AMD EPYC).", "CCSD(T) in a triple-zeta basis, and MP2 in a quadruple-zeta one, in the DFT code, 2 runs (1 to 3 atoms): 4 to 12 s each on 4 vCPUs (AMD EPYC).", "PBE0-D3(BJ) single points of the two unrelaxed fragments, in the DFT code (3 atoms): 5 s on 4 vCPUs (AMD EPYC)."]}